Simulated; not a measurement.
{"formula": "MgNb3S6", "space_group": "P6_322", "property": "electric field gradients and quadrupole couplings", "method": {"name": "r²SCAN", "program": "dft", "known_error": "In our tests on 74 crystals, 83 quadrupole couplings of various elements lay typically 10% from the measured ones, and within 25% four times in five, though small ones can be far off."}, "notes": ["The gradients are for atoms at rest. Vzz is the tensor's principal value of largest size. A coupling is the size of eQVzz/h, for the isotope's tabulated quadrupole moment Q (Stone, IAEA, INDC(NDS)-0833, 2021). A site's number counts its element's sites in the structure's order."], "caution": "Some of these results are doubtful; see the notes after them.", "structure": {"cell": {"a": 5.822, "c": 12.894}, "sites": [["Mg", "2c", "1/3", "2/3", 0.25], ["Nb", "2a", 0, 0, 0], ["Nb", "4f", "1/3", "2/3", 0.502], ["S", "12i", -0.0001, 0.3322, 0.3793]], "relaxed_in": "r²SCAN", "starting_structure": "a guess, made by putting other elements into another crystal's structure, and relaxing or resizing it with learned potentials"}, "values": {"sites": {"Mg": {"Vzz_1e21_V_per_m2": -0.71, "asymmetry": 0.0, "isotope": "25Mg", "quadrupole_coupling_size_MHz": 3.43, "highest_NQR_line_MHz": 1.03}, "Nb1": {"Vzz_1e21_V_per_m2": -3.74, "asymmetry": 0.0, "Vzz_axis": "along c", "isotope": "93Nb", "quadrupole_coupling_size_MHz": 28.9, "highest_NQR_line_MHz": 4.82}, "Nb2": {"Vzz_1e21_V_per_m2": -3.92, "asymmetry": 0.0, "Vzz_axis": "along c", "isotope": "93Nb", "quadrupole_coupling_size_MHz": 30.4, "highest_NQR_line_MHz": 5.06}, "S": {"Vzz_1e21_V_per_m2": -2.41, "asymmetry": 0.83, "isotope": "33S", "quadrupole_coupling_size_MHz": 4.05, "highest_NQR_line_MHz": 2.24}}}, "ground_state": {"method": "r²SCAN", "program": "dft", "energy_above_hull_meV_per_atom": 0, "magnetic_order": "none"}, "notes_on_the_results": {"notes": ["By Löwdin's projections, Nb1's d orbitals hold 4.13 electrons, and dxy + dx²−y² − (dxz + dyz)/2 − dz² is +0.06, with z along the axis of Vzz; Nb2's d orbitals hold 4.14 electrons, and dxy + dx²−y² − (dxz + dyz)/2 − dz² is +0.02, with z along the axis of Vzz. These counts move charge from anions to cations, so they compare only between sites with like neighbours, and to about 0.03 electron. A positive imbalance makes Vzz more positive, but uneven p orbitals, which aren't counted, often outweigh it.", "At Mg and S, a coarser mesh of k-points may change the gradient by up to a quarter, or by 0.04 × 10²¹ V/m² where it is small.", "Where the asymmetry is near 1, Vzz's sign and axis say little."]}, "run_times": {"this_property": ["r²SCAN single point with electric field gradients, 2 runs (20 atoms): 12 s (324 k-points) and 17 s (605 k-points) on 16 vCPUs (AMD EPYC).", "r²SCAN single point (20 atoms, 324 k-points): 19 s on 16 vCPUs (AMD EPYC).", "Together these used 13 vCPU-minutes."]}}